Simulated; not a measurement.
{"formula": "Ca4PBr5", "space_group": "C2/m", "property": "relaxed structure and formation energy", "method": {"name": "r²SCAN+rVV10", "program": "dft"}, "notes": ["A learned potential took the relaxation's first steps, and DFT finished it. No distortion of lower symmetry was looked for, except any that an order of spins or orbitals brings, so the crystal may be unstable against one.", "The hull is built from a list of measured and predicted phases of these elements, in the same method. Most of those were relaxed by a learned potential and then loosely by DFT, which in a few left the potential's cell as it was.", "A label such as Ca1 counts that element's sites, in the structure's order.", "The formation energy is relative to fcc Ca, black P (measured enthalpies usually start from red P or else from white P, which lies higher) and solid Br₂.", "Our list of phases has no other structure of this formula, so none was compared.", "The gap of a halide in r²SCAN+rVV10 is typically 25 to 35% too narrow, by our tests."], "structure": {"cell": {"a": 18.087, "b": 4.183, "c": 8.185, "beta": 105.25}, "sites": [["Ca", "4i", 0.1613, 0, 0.1012], ["Ca", "4i", 0.4975, 0, 0.7637], ["P", "2a", 0, 0, 0], ["Br", "2c", 0, 0, 0.5], ["Br", "4i", 0.3309, 0, 0.1521], ["Br", "4i", 0.3304, 0, 0.655]], "relaxed_in": "r²SCAN+rVV10", "before_relaxation": {"source": "a calculated one from the Alexandria database", "space_group": "C2/m", "cell": {"a": 18.389, "b": 4.232, "c": 8.371, "beta": 104.31}, "sites": [["Ca", "4i", 0.1589, 0, 0.0972], ["Ca", "4i", 0.4989, 0, 0.7675], ["P", "2a", 0, 0, 0], ["Br", "2c", 0, 0, 0.5], ["Br", "4i", 0.3301, 0, 0.1474], ["Br", "4i", 0.3341, 0, 0.665]]}}, "values": {"formation_energy_eV_per_atom": -2.124, "energy_above_hull_meV_per_atom": 3, "cohesive_energy_eV_per_atom": 4.11, "band_gap_eV": 2.32, "gap_is_direct": false, "least_direct_gap_eV": 2.35, "density_g_per_cm3": 3.28, "volume_Å3_per_atom": 29.87, "magnetic_order": "none", "dimensions_of_bonding": 3, "is_polar": false, "nearest_neighbours_Å": {"Ca–P": 2.81, "Ca–Br": 2.87}, "neighbours": {"Ca1": "1 P at 2.81 Å and 5 Br (2 at 2.87, 2 at 2.97 and 1 at 2.99 Å) [CaPBr₅ octahedron, angles 82 to 94°]", "Ca2": "2 P at 2.84 Å and 4 Br (1 at 2.92, 1 at 3.00 and 2 at 3.01 Å) [CaP₂Br₄ octahedron, angles 87 to 95°]", "P": "6 Ca (2 at 2.81 and 4 at 2.84 Å)", "Br1": "4 Ca at 3.01 Å", "Br2": "4 Ca (2 at 2.97, 1 at 2.99 and 1 at 3.00 Å)", "Br3": "3 Ca (2 at 2.87 and 1 at 2.92 Å)"}, "shortest_distances_of_other_pairs_Å": {"Ca–Ca": 3.85}, "lowest_mixture_of_other_formulas": [{"formula": "Ca3PBr3", "space_group": "I4_132", "share_of_atoms": 0.7, "formation_energy_eV_per_atom": -2.053, "structure_is_by_analogy": true}, {"formula": "CaBr2", "space_group": "R-3m", "share_of_atoms": 0.3, "formation_energy_eV_per_atom": -2.298, "structure_is_from": "Alexandria"}], "energy_above_that_mixture_meV_per_atom": 3}, "notes_on_the_results": {"notes": ["Through its 1 P and 5 Br, Ca1 shares edges with 8 Ca, and corners with 2 Ca (Ca–P/Br–Ca 175 to 180°). Through its 2 P and 4 Br, Ca2 shares edges with 8 Ca, and corners with 5 Ca (Ca–P/Br–Ca 175 to 180°).", "The CaBr₂ in the mixture lies 7 meV per atom below a measured form, which is in space group Pnnm (COD 4031227).", "The relaxed crystal is itself among the listed phases, one from Alexandria.", "No moments survive from a start with parallel spins.", "The band gap is indirect, from Γ to the zone-boundary point k = (1, 0, 0). The least direct gap lies at the zone-boundary point k = (1, 0, 0). Here k is in the reciprocal axes of the conventional cell."], "on_the_method": {"known_error": "On compounds with a large volume per atom in our tests, it missed measured formation enthalpies by 0.06 eV per atom and volumes by 1.7% on average. Its competing phases and elements may have used any of our builds. Put on one zero, their energies agreed within 0.13 meV per atom in nine of ten, but about one magnetic run in fifty ended in another state."}}, "run_times": {"relaxation_and_ground_state": ["The learned potential PET-MAD, first guess at the structure, which DFT may not use (10 atoms): 9 s on 4 vCPUs (Intel Xeon).", "r²SCAN+rVV10 single point (10 atoms, 36 k-points, spin-polarised): 15 s on 4 vCPUs (Intel Xeon).", "r²SCAN+rVV10 single point (10 atoms, 135 k-points): 20 s on 16 vCPUs (Intel Xeon).", "r²SCAN+rVV10 relaxation (10 atoms, 36 k-points, 5 steps): 8 s on 16 vCPUs (Intel Xeon).", "r²SCAN+rVV10 single point with band energies (10 atoms, 36 k-points, bands at 86 k-points): 7 s on 16 vCPUs (Intel Xeon).", "r²SCAN+rVV10 single point with band energies (10 atoms, 36 k-points, bands at 25 k-points): 8 s on 4 vCPUs (Intel Xeon).", "Together these used 11 vCPU-minutes."]}}